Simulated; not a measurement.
{"formula": "Ag2SiS3", "space_group": "C2/c", "property": "electric field gradients and quadrupole couplings", "method": {"name": "r²SCAN", "program": "dft", "known_error": "In our tests on 74 crystals, 83 quadrupole couplings of various elements lay typically 10% from the measured ones, and within 25% four times in five, though small ones can be far off."}, "notes": ["The gradients are for atoms at rest. Vzz is the tensor's principal value of largest size. A coupling is the size of eQVzz/h, for the isotope's tabulated quadrupole moment Q (Stone, IAEA, INDC(NDS)-0833, 2021). A site's number counts its element's sites in the structure's order.", "The remaining notes are on the crystal's structure and ground state.", "r²SCAN puts Cu's and Ag's filled d levels too high, so such a compound's gap is typically 0.6 to 1.1 eV too narrow, and can close."], "caution": "The crystal's structure or ground state is in some doubt; see the notes after the results.", "structure": {"cell": {"a": 11.406, "b": 7.126, "c": 6.339, "beta": 95.14}, "sites": [["Ag", "8f", 0.1649, 0.0137, 0.0044], ["Si", "4e", 0, 0.4207, 0.25], ["S", "4e", 0, 0.118, 0.25], ["S", "8f", 0.1236, 0.431, 0.9654]], "relaxed_in": "r²SCAN", "starting_structure": "a calculated one from the Alexandria database"}, "values": {"sites": {"Ag": {"Vzz_1e21_V_per_m2": 12.8, "asymmetry": 0.79}, "Si": {"Vzz_1e21_V_per_m2": 2.98, "asymmetry": 0.15}, "S1": {"Vzz_1e21_V_per_m2": -11.0, "asymmetry": 0.68, "Vzz_axis": "at 90° to its shortest bond (to Si)", "isotope": "33S", "quadrupole_coupling_size_MHz": 18.5, "highest_NQR_line_MHz": 9.92}, "S2": {"Vzz_1e21_V_per_m2": -10.2, "asymmetry": 0.77, "Vzz_axis": "at 84° to its shortest bond (to Si)", "isotope": "33S", "quadrupole_coupling_size_MHz": 17.2, "highest_NQR_line_MHz": 9.41}}}, "ground_state": {"method": "r²SCAN", "program": "dft", "energy_above_hull_meV_per_atom": 108, "magnetic_order": "none"}, "notes_on_the_results": {"notes": ["By Löwdin's projections, S1's p orbital along the axis of Vzz holds 1.78 electrons, and the two across it 1.52 each on average; S2's p orbital along the axis of Vzz holds 1.79 electrons, and the two across it 1.46 each on average. These counts move charge from anions to cations, so they compare only between sites with like neighbours, and to about 0.03 electron. In our tests such counts followed large changes of a gradient, but not always those of about 10%.", "The remaining notes are on the crystal's structure and ground state.", "Another structure of this formula, one from the Materials Project in space group P2_1/c, lies 105 meV per atom below the crystal."]}, "run_times": {"this_property": ["r²SCAN single point with electric field gradients (12 atoms, 160 k-points): 14 s on 4 vCPUs (AMD EPYC).", "r²SCAN single point (12 atoms, 160 k-points): 19 s on 4 vCPUs (AMD EPYC).", "Together these used 2.2 vCPU-minutes."]}}